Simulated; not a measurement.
{"formula": "C6H5Br3Se", "space_group": "C2/c", "property": "surface energy and band edges", "of": {"face": "(0 1 0)", "termination": "half a plane of Br, with 2 Se at 1.36 Å beneath it as cut"}, "method": {"name": "r²SCAN+rVV10 on a slab, with HSE06 for the band edges that are marked so", "program": "dft", "known_error": "In our tests on ten faces, ionisation energies were on average 0.4 eV off in HSE06 and 0.8 in r²SCAN, and up to 1.1 and 1.7 too low (MgO), and seven faces' affinities 0.3 and 0.4 eV off on average, and up to 0.9 and 1.2; the surface energy is untested."}, "notes": ["The band edges are the crystal's own, and leave out the face's states in the gap.", "Layers, chains or molecules can stay where the learned potential left them, with forces under the limit, so the outer atoms' moves are unsure.", "The cut leaves half of one plane on each side, and a face that ends in a whole plane can have very different values.", "The cut breaks only long contacts, 4.7 H–Br (2.98 Å) per nm², for the two new faces together.", "The slab is bare and stoichiometric. A learned potential (PET-OMat) chose its cut and starting positions, from which r²SCAN+rVV10 relaxed it, with its middle held. A reconstruction may have been missed.", "The remaining notes are on the crystal's structure and ground state.", "The gap in r²SCAN+rVV10 is typically 20 to 30% too narrow, by our tests."], "values": {"surface_energy_J_per_m2": 0.17, "ionisation_energy_eV": 6.68, "electron_affinity_eV": 4.86, "ionisation_energy_hse06_eV": 6.94, "electron_affinity_hse06_eV": 4.59, "gap_at_face_eV": 1.68, "filled_surface_states_above_valence_top_eV": 0.14, "tensile_surface_stress_averaged_over_directions_N_per_m": 0.1, "outer_atoms_move_out_from_slab_middle_A": {"Br": -0.16}}, "structure": {"cell": {"a": 11.316, "b": 22.264, "c": 8.004, "beta": 110.8}, "sites": [["C", "8f", 0.0459, 0.131, 0.0245], ["C", "8f", 0.054, 0.2393, 0.0231], ["C", "8f", 0.0776, 0.2418, 0.544], ["C", "8f", 0.0851, 0.1346, 0.5427], ["C", "8f", 0.1153, 0.1842, 0.0577], ["C", "8f", 0.1484, 0.1894, 0.5771], ["H", "8f", 0.0938, 0.0881, 0.0505], ["H", "8f", 0.1079, 0.2806, 0.0464], ["H", "8f", 0.125, 0.285, 0.5719], ["H", "8f", 0.2178, 0.1817, 0.1096], ["H", "8f", 0.2507, 0.1912, 0.6297], ["Se", "8f", 0.1815, 0.0607, 0.5912], ["Br", "4e", 0, 0.6197, 0.25], ["Br", "4e", 0, 0.9995, 0.25], ["Br", "8f", 0.1779, 0.4139, 0.1132], ["Br", "8f", 0.1782, 0.4144, 0.5638]], "relaxed_in": "r²SCAN+rVV10", "starting_structure": "a measured one from the Crystallography Open Database", "slab": {"atoms": 120, "thickness_A": 22.3, "surface_cell": {"a": 8.0, "b": 11.32, "gamma": 110.8}}}, "ground_state": {"method": "r²SCAN+rVV10", "program": "dft", "energy_above_hull_meV_per_atom": 134, "magnetic_order": "none"}, "notes_on_the_results": {"notes": ["Another cut of this face gives 0.17 J/m².", "Another cut of this face gives 0.12 J/m²."]}, "run_times": {"this_property": ["The learned potential PET-OMat, first guess at the structure, which DFT may not use (60 atoms): 19 s on 4 vCPUs (AMD EPYC).", "The learned potential PET-OMat, screening and relaxations of candidate slabs, 4 runs: from 4.0 min (at most 128 atoms, 1 face) to 20 min (at most 128 atoms, 9 faces) on 16 vCPUs, summing to 45 min.", "r²SCAN+rVV10 relaxation in a fixed cell, 11 runs (4 k-points, cell with vacuum): from 29 s (60 atoms, 6 steps) to 5.7 min (180 atoms, 8 steps) on 16 vCPUs (Intel Xeon), summing to 19 min.", "r²SCAN+rVV10 single point, 19 runs: from 14 s (60 atoms, 4 k-points, cell with vacuum) to 95 s (180 atoms, 6 k-points, cell with vacuum) on 16 vCPUs (Intel Xeon), summing to 11 min.", "r²SCAN+rVV10 single point with band energies, 7 runs: from 11 s (60 atoms, 12 k-points, bands at 1 k-point) to 3.8 min (180 atoms, 4 k-points, bands at 14 k-points, cell with vacuum) on 16 vCPUs (Intel Xeon), summing to 11 min.", "HSE06 single point with band energies (60 atoms, 9 k-points, bands at 5 k-points): 43 s on 32 vCPUs (Intel Xeon).", "HSE06 single point, 5 runs (cell with vacuum): from 86 s (60 atoms, 4 k-points) to 4.2 min (120 atoms, 2 k-points) on 16 vCPUs (Intel Xeon), summing to 10 min.", "Together these used 26 vCPU-hours.", "These runs were for 6 cuts of its faces together."]}}